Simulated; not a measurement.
{"material": "Fm-3m TbAs(100) on Pm-3m FeRh(100)", "family": "joints between two conductors", "design": {"substrate": "FeRh", "film": "TbAs", "fit": 1}, "method": "One abrupt interface between two stoichiometric slabs in vacuum, at 0 K, with the film strained to the substrate. Indices are on the axes of each space group's standard setting. Each crystal was relaxed beforehand in r²SCAN+rVV10 in VASP. The learned potential PET-MAD ranked its faces and endings, and with D3 chose the arrangement, and but for magnetic metals and some other magnets set the film's thinning and inner displacements and each slab's far face, which DFT holds as they are. r²SCAN+rVV10 in our DFT code (PAW, 480 eV, dipole correction) relaxed up to 6 Å on each side of the interface, and the same atoms of each slab alone, for up to three pairs of endings. The values are those of the pair with the highest work of separation less the cost of its two cuts, which is the potential's less what the bare slabs gain in DFT.", "check_against_measurements": {"summary": "The works were compared with published values for 30 pairs. The 6 pairs of solid elements, whose values rest on estimated surface energies, were 0.27 J/m² off (root mean square), but the 24 of a metal on a carbide, nitride or boride, mostly measured as liquid drops and then raised by 28% (the median by which the solid metals' calculated surface energies exceed their liquids' measured surface tensions), were 1.3 J/m² too high on average, and their differences hardly beat predicting none (1.15 against 1.26 J/m²). The work functions of 41 faces, nearly all of elements, were 0.31 eV off, and 0.11 eV too low on average. Works between other compounds, and the distance, are unchecked. About a fifth of the library was added after this comparison: most of its magnets, ordered alloys and semimetals, every crystal of over 24 atoms, and those with Pr, Nd or a noble gas.", "properties": {"work of separation": {"bar": "missed, with an error in a change of 1.18 J/m², against a bar of 0.45 and 1.44 for predicting no change", "least_change_taken_as_resolved": "1.45 J/m²"}, "contact potential": {"bar": "missed, with an error in a change of 0.41 eV, against a bar of 0.30 and 0.82 for predicting no change", "least_change_taken_as_resolved": "0.45 eV"}}}, "known_limit": "Where our DFT code holds a lanthanide's 4f shell in the core, it uses pslibrary's PAW files with an added f projector. That projector was set by agreement with VASP, so a repeat in VASP isn't wholly independent.", "warnings": ["r²SCAN often makes a magnetic metal's moments too large, as it may FeRh's.", "The 4f electrons of Tb are held in the core, as for a trivalent atom, by pslibrary's PAW files with an added f projector that was set by agreement with VASP.", "Nothing tests how far the two crystals would react in time, or whether this interface could be grown. Other faces, endings or oxygen contents can give very different values."], "caution": "Some of these results are doubtful; see the notes after them.", "substrate": {"formula": "FeRh", "space_group": "Pm-3m", "lattice_lengths_A": [2.984, 2.984, 2.984], "face": "(100)", "cells_in_the_ending": 1, "outer_planes_before_relaxing": "Rh, Fe at 1.5 Å, Rh at 3.0 Å", "on_the_relaxed_bare_face": "each element's outermost atom lies at a depth of 0.0 Å for Rh and 1.3 Å for Fe", "bare_work_function_eV": 4.37}, "film": {"formula": "TbAs", "space_group": "Fm-3m", "lattice_lengths_A": [5.824, 5.824, 5.824], "face": "(100)", "cells_in_the_ending": 1, "outer_planes_before_relaxing": "TbAs, TbAs at 2.9 Å", "on_the_relaxed_bare_face": "each element's outermost atom lies at a depth of 0.0 Å for As and 0.1 Å for Tb", "note": "The lattice lengths are the unstrained crystal's, and the bare levels the strained film's.", "bare_work_function_eV": 4.06}, "fit": "1 cell of TbAs(100) on 2 of FeRh(100), with [01-1] along [011], in 17.8 Å² and 24 atoms; the film is strained by +2.5% and +2.5% in the plane and −0.5% along its normal", "values": {"work_of_separation_J_per_m2": 3.13, "shortest_distance_across_A": 2.73, "contact_potential_eV": -0.31}, "standard_errors": {}, "definitions": {"work_of_separation_J_per_m2": "The energy to part the interface into two relaxed slabs, with the film still strained.", "shortest_distance_across_A": "The shortest distance between an atom of the substrate and one of the film.", "contact_potential_eV": "The film's work function less the substrate's, on the bare faces that join."}, "search": ["the learned potential PET-MAD, with D3's dispersion, relaxed 32 placings of 2 pairs of endings, and has a work of separation of 3.11 J/m² for this one", "FeRh ends, before relaxing and in one cell of its face, in Rh, Fe at 1.5 Å, Rh at 3.0 Å", "TbAs ends, before relaxing and in one cell of its face, in TbAs, TbAs at 2.9 Å", "the potential has no spin, and was given V in place of Fe and Y in place of Tb", "in the search, magnetic FeRh kept its bulk's structure throughout"], "other_endings": ["in the same DFT with FeRh ending in Fe, Rh at 1.5 Å, Fe at 3.0 Å, which ranks 1.01 J/m² behind: contact potential +0.41 eV and work of separation 2.21 J/m², with a bare work function of 3.65 eV for FeRh and As–Fe nearest across (its joined cell's furthest atom, of As, moved 0.28 Å)"], "bonding": "shortest distance across 2.73 Å (As–Rh, the film's atom first); contacts within 1.17 times their covalent radii and 0.7 Å of both atoms' shortest: As–Rh 22.5 per nm² at 2.73–2.74 Å, Tb–Rh 22.5 per nm² at 2.97 Å, Tb–Fe 5.6 per nm² at 3.52 Å", "magnetism": ["bulk FeRh is ferromagnetic, with 3.4 µB on Fe and 1.1 µB on Rh and 4.4 µB for each formula unit, which came lowest from 4 collinear starts in VASP's r²SCAN before it was relaxed, by 55 meV for each magnetic atom; longer and non-collinear orders weren't tried, and the real crystal's may differ", "in our DFT code's spheres, which differ from VASP's, its magnetic atoms nearest the interface have 3.4 to 3.5 µB on Fe, against 3.4 µB on Fe at the bare face; inside the slab they have 3.4 µB on Fe", "with spins started as in the bulk, the joined cell has 35.0 µB, and its parts 35.9"], "moments_of_the_structures_atoms_bohr_magnetons": [3.39, 1.04, 3.42, 1.1, 3.44, 1.1, 3.48, 0.81, 3.4, 1.04, 3.44, 1.1, 3.44, 1.1, 3.39, 0.81, -0.0, 0.0, -0.0, 0.0, 0.0, 0.01, 0.0, 0.07], "structure": {"cell_A": [[2.984, 2.984, 0.0], [-2.984, 2.984, 0.0], [0.0, 0.0, 34.56]], "symbols": "Fe Rh Fe Rh Fe Rh Fe Rh Fe Rh Fe Rh Fe Rh Fe Rh Tb As Tb As Tb As Tb As", "substrate_atoms": 16, "positions_from_the_learned_potential_A": [[0.0, 0.0, 6.7], [1.49, 1.49, 8.19], [0.0, 0.0, 9.69], [1.49, 1.49, 11.18], [0.0, 0.0, 12.67], [1.49, 1.49, 14.16], [0.0, 0.0, 15.65], [1.49, 1.49, 17.15], [0.0, 2.98, 6.7], [-1.49, 1.49, 8.19], [0.0, 2.98, 9.69], [-1.49, 1.49, 11.18], [0.0, 2.98, 12.67], [-1.49, 1.49, 14.16], [0.0, 2.98, 15.65], [-1.49, 1.49, 17.15], [-0.0, 2.97, 27.72], [0.0, 5.95, 27.86], [0.0, 5.95, 24.95], [-0.0, 2.97, 24.92], [0.0, 2.98, 22.04], [0.0, 5.96, 22.09], [-0.0, 5.96, 19.29], [-0.0, 2.98, 19.02]], "relaxed_positions_A": [[0.0, 0.0, 6.7], [1.49, 1.49, 8.19], [0.0, 0.0, 9.69], [1.49, 1.49, 11.18], [-0.0, 0.0, 12.68], [1.49, 1.49, 14.16], [-0.0, 0.0, 15.67], [1.49, 1.49, 17.1], [0.0, 2.98, 6.7], [-1.49, 1.49, 8.19], [0.0, 2.98, 9.69], [-1.49, 1.49, 11.18], [0.0, 2.98, 12.67], [-1.49, 1.49, 14.16], [0.0, 2.98, 15.68], [-1.49, 1.49, 17.1], [-0.0, 2.98, 27.65], [0.0, 5.97, 27.79], [0.0, 5.97, 24.89], [-0.0, 2.98, 24.85], [0.0, 2.98, 21.99], [0.0, 5.97, 22.01], [-0.0, 5.97, 19.19], [0.0, 2.98, 18.84]], "largest_force_eV_per_A": 0.05}, "notes_on_the_results": {"warnings": ["Real FeRh is ferromagnetic only above about 370 K, and an antiferromagnet below that (Barton et al., Sci. Rep. 7, 44397).", "TbAs has few states at its Fermi level, which its faces, strain or doping can therefore move, and it's calculated without spin–orbit coupling."]}, "run_times": ["structure search with the learned potential PET-MAD and D3 (24 atoms): 84 s on 16 vCPUs (AMD EPYC).", "r²SCAN+rVV10 relaxation of a slab in our DFT code, 3 runs (8 to 24 atoms): 22 to 432 s each on 16 vCPUs (Intel Xeon).", "r²SCAN+rVV10 single point of a slab in our DFT code, 5 runs (8 to 24 atoms): 24 to 1,074 s each on 16 vCPUs (Intel Xeon).", "r²SCAN+rVV10 relaxation of a slab in our DFT code, 2 runs (16 atoms): 135 to 224 s each on 16 vCPUs (Intel Xeon)."]}